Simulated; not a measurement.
{"formula": "CaIr3Si7", "space_group": "R-3c", "property": "surface energy and work function", "of": {"face": "(1 0 -1 1)", "terminations": ["IrSi, with Ca at 0.42 Å beneath it as cut", "Si, with Si at 0.15 Å and IrSi at 0.62 Å beneath it as cut"]}, "method": {"name": "r²SCAN on a slab", "program": "dft", "known_error": "In our r²SCAN tests, work functions were 0.2 eV too low on average and up to 0.7 (37 faces of 16 crystals), and five elements' mean surface energies within 21% of measurement; compounds' are untested."}, "notes": ["The surface stress is rough: in our test on one face of a metal, it went from 0.8 to 1.9 N/m with the mesh and the thickness.", "The cut breaks 15.0 Ir–Si (2.44 to 2.52 Å), 11.2 Ca–Si (3.12 to 3.19 Å), 5.6 Ca–Ir (3.07 Å) and 3.7 Si–Si (2.57 Å) bonds per nm², for the two new faces together.", "The slab's two sides differ, so its energy and stress are their means, and any pair of numbers is in the order of the terminations.", "The slab is bare and stoichiometric. A learned potential (PET-OMat) chose its cut and starting positions, from which r²SCAN relaxed it, with its middle held. A reconstruction may have been missed, and no other thickness was tried.", "The values leave out spin–orbit coupling."], "values": {"mean_surface_energy_J_per_m2": 1.72, "work_function_eV": [3.96, 4.56], "mean_tensile_surface_stress_averaged_over_directions_N_per_m": 0.7, "outer_atoms_move_out_from_slab_middle_A": [{"Ir": -0.22, "Si": -0.11}, {"Si": -0.37}]}, "structure": {"cell": {"a": 7.601, "c": 20.002}, "sites": [["Ca", "6b", 0, 0, 0], ["Ir", "18e", 0.3206, 0, 0.25], ["Si", "6a", 0, 0, 0.25], ["Si", "36f", 0.0129, 0.2016, 0.1372]], "relaxed_in": "r²SCAN", "starting_structure": "a calculated one from the Materials Project", "slab": {"atoms": 44, "thickness_A": 12.5, "surface_cell": {"a": 7.6, "b": 7.98, "gamma": 118.4}}}, "ground_state": {"method": "r²SCAN", "program": "dft", "energy_above_hull_meV_per_atom": 0, "magnetic_order": "none"}, "notes_on_the_results": {"notes": ["Another cut of this face gives 1.68 J/m², as the mean of its two sides.", "Another cut of this face gives 1.73 J/m²."]}, "run_times": {"this_property": ["The learned potential PET-OMat, first guess at the structure, which DFT may not use (22 atoms): 16 s on 4 vCPUs (AMD EPYC).", "The learned potential PET-OMat, screening and relaxations of candidate slabs, 3 runs (at most 112 atoms): from 2.3 min (1 face) to 6.6 min (14 faces) on 16 vCPUs (AMD EPYC), summing to 12 min.", "r²SCAN relaxation in a fixed cell, 7 runs (cell with vacuum): from 27 s (44 atoms, 25 k-points, 5 steps) to 4.4 min (88 atoms, 15 k-points, 7 steps) on 16 vCPUs (AMD EPYC), summing to 17 min.", "r²SCAN single point, 12 runs: from 28 s (22 atoms, 640 k-points) to 5.4 min (88 atoms, 35 k-points, cell with vacuum) on 16 vCPUs (AMD EPYC), summing to 30 min.", "Together these used 16 vCPU-hours.", "These runs were for 7 cuts of its faces together."]}}